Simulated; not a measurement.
{"formula": "Ba2TiO4", "space_group": "P2_1/c", "property": "point defect", "of": {"defect": "interstitial H"}, "method": {"name": "HSE06 supercell at one k-point, with the atoms relaxed from where r²SCAN left them after a search in PBEsol, and corrected for its size, with r²SCAN's changes of energy in a larger supercell of 112 atoms", "program": "VASP 6.6.1, with our DFT code for the band gap and the permittivities, and pydefect 0.10.1 for the correction", "known_error": "Hydrogen's levels were 0.09 eV from measured ones on average in eight semiconductors, though in wide gaps it came out deep where a shallow state is also seen; those tests had no larger supercell and no relaxation in the hybrid."}, "notes": ["Charges from +1 to −1 were calculated, in a supercell of 56 atoms whose images lie 9.8 Å apart. There, at one mean-value k-point, away from Γ, VASP relaxed 35 defect structures with PBEsol, and then, with r²SCAN, the best at each charge that the defect held. A relaxation stops, often at its first step in the second functional, once it is predicted to gain under 4 meV more in the first or 8 meV in the second, and that gain is counted. One that runs out of steps may have up to 50 meV left. The size correction (after Kumagai and Oba) uses a static permittivity of 13.0 to 16.5 by axis.", "Only its likeliest places were calculated, so a lower one may have been missed. Only the nearest neighbours are listed, so longer bonds may be left out.", "In such a compound of Ti, HSE06's gap may be too wide as well as too narrow, and the levels' depths err with it.", "The remaining notes are on the crystal's structure and ground state.", "In a wide-gap oxide of Ti, V, Nb, Ta, Mo or W, the gap in r²SCAN is typically 0 to 15% below the measured edge of absorption, by our tests."], "structure": {"cell": {"a": 6.148, "b": 7.682, "c": 11.873, "beta": 117.45}, "sites": [["Ba", "4e", 0.0251, -0.0011, 0.3007], ["Ba", "4e", 0.3069, 0.1594, 0.0743], ["Ti", "4e", 0.3434, 0.72, 0.0828], ["O", "4e", 0.1424, 0.6755, 0.6375], ["O", "4e", 0.2591, 0.6813, 0.4281], ["O", "4e", 0.2791, 0.0091, 0.5655], ["O", "4e", 0.3336, 0.2397, 0.8116]], "relaxed_in": "r²SCAN", "starting_structure": "a measured one from the Crystallography Open Database"}, "values": {"host_band_gap_eV": 5.76, "stable_charges": [1, -1], "transition_levels": [{"charges": "+1/-1", "above_valence_band_eV": 3.93, "below_conduction_band_eV": 1.83}]}, "ground_state": {"method": "r²SCAN", "program": "our DFT code", "energy_above_hull_meV_per_atom": 0, "magnetic_order": "none"}, "notes_on_the_results": {"notes": ["VASP then relaxed the perfect cell and three of the defect's structures in HSE06, on the same lattice. The perfect cell's atoms moved by up to 0.03 Å, which gained 0.06 eV, and the defect's structures were given the same moves beforehand. The valence-band top is the perfect cell's highest level, moved by r²SCAN's step from its k-point to the true top. The gap of 5.76 eV is HSE06's by our DFT code on r²SCAN's structure, plus the 0.03 eV by which relaxing widened it at the cell's k-point.", "With r²SCAN, VASP also relaxed the states that are stable or nearly so in a larger supercell, of 112 atoms whose images lie 13.1 Å apart, and corrected them likewise. That changed their energies by −0.05 eV at +1, 0.00 eV at 0 and −0.02 eV at −1. HSE06 wasn't run in that cell, and its energies at those charges are given the same changes.", "As the Fermi level rises through the gap, the defect's charge goes from +1 to −1. (+1/−1) lies 3.93 eV above the valence-band top and 1.83 eV below the conduction-band bottom. It takes more than one electron at once (negative U), and there the charge 0 lies 0.91 eV higher.", "Counting from the valence-band top, the study from r²SCAN's energies, in HSE06's gap of 5.73 eV on r²SCAN's structure, has (+1/−1) at 3.81 eV.", "At a charge of +1, it has 2 O at 1.12 to 1.31 Å. At a charge of −1, it has 1 Ti at 1.88 Å and 2 Ba at 2.34 to 2.47 Å.", "The defect's own relaxation in HSE06 gained 0.02 eV at +1, 0.12 eV at 0 and 0.02 eV at −1.", "From H₂ gas at 1000 K and 1 bar, whatever else that would form, H⁺ costs −2.35 eV with the Fermi level at the valence-band top."]}, "run_times": {"this_property": ["Our DFT code, r²SCAN single point (28 atoms, 24 k-points): 14 s on 4 vCPUs (AMD EPYC).", "Our DFT code, HSE06 single point with band energies (28 atoms, 12 k-points, bands at 7 k-points): 4.8 min on 16 vCPUs (AMD EPYC).", "Our DFT code, r²SCAN single point with band energies (28 atoms, 40 k-points, bands at 4 k-points): 10 s on 16 vCPUs (AMD EPYC).", "Our DFT code, r²SCAN DFPT Γ-point phonons, permittivity and Born charges with their ground state (28 atoms, 24 k-points, further k-points of its own for the field's response): 1.8 min on 16 vCPUs (AMD EPYC).", "pydefect, finite-size charge corrections, 37 runs: 2 to 4 s each on 4 vCPUs, summing to 85 s.", "Its runs, timed or not, include those on the perfect crystal, and the semilocal search for the defect's structures."]}}